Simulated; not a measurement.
{"formula": "Pd4Pt3", "space_group": "C2/m", "property": "orbital make-up of the electronic states", "method": {"name": "r²SCAN, with Löwdin's projections of the states", "program": "our DFT code", "known_error": "In our tests on 61 crystals, our DFT code and VASP agreed within 0.05 eV on a centre and 1 point on a share nine times in ten, but another choice of orbitals often changes a share by 10 to 60% of itself, and typically moves a centre by 0.1 eV, or by 0.3 for an early metal's d and 0.7 for a metal's p."}, "notes": ["Our DFT code projects the states on free atoms' orbitals, made orthogonal by Löwdin's method, and our own script averages over energy, so counts and shares are approximate.", "A shell's centre is the mean energy of the middle 80% of its filled states, over all its element's atoms, and its marks are the means around their 10% and 90% points. Its count includes its share of the bonds, so a formally empty shell has one too.", "Energies are from the Fermi level, and states are counted down to −12 eV. A shell may have gaps between its marks, so its centre is a mean and needn't be a level. Weight in a distant band can pull a mark far out, and the centre too.", "Densities of states are of both spins, and are converged to about 5%, except beside narrow peaks and in dips. Those at the Fermi level are averaged over about 0.1 eV, so beside a steep edge they take in its tail.", "The rest of the states lies in shells that aren't named, such as most elements' outer s, or in no orbital, as between the atoms. Most metals' empty p shells aren't projected on, so their neighbours' counts and shares take in part of that weight.", "These states are calculated without spin–orbit coupling, which would split Pt 5d."], "values": {"filled_shells": {"Pd 4d": {"electrons_per_atom": 9.2, "centre_eV": -2.59, "lower_mark_eV": -4.9, "upper_mark_eV": -0.6}, "Pt 5d": {"electrons_per_atom": 8.9, "centre_eV": -3.21, "lower_mark_eV": -5.6, "upper_mark_eV": -0.6}}, "states_at_the_fermi_level_per_eV_per_atom": 1.32, "mean_states_per_eV_per_atom_in_ranges_from_the_fermi_level": {"−1.5 to 0 eV": 1.69, "−0.3 to 0 eV": 1.59, "0 to 0.3 eV": 1.18, "0 to 1.5 eV": 0.53}, "shares_at_the_fermi_level_percent": {"Pd 4d": 50, "Pt 5d": 44, "the rest": 6}, "states_at_the_fermi_level_per_eV_per_atom_of_its_element": {"Pd 4d": 1.15, "Pt 5d": 1.34}}, "structure": {"cell": {"a": 13.246, "b": 2.702, "c": 6.748, "beta": 116.73}, "sites": [["Pd", "4i", 0.0763, 0, 0.7042], ["Pd", "4i", 0.3621, 0, 0.595], ["Pt", "2a", 0, 0, 0], ["Pt", "4i", 0.221, 0, 0.1478]], "relaxed_in": "r²SCAN", "starting_structure": "a calculated one from the Alexandria database"}, "ground_state": {"method": "r²SCAN", "program": "our DFT code", "energy_above_hull_meV_per_atom": 78, "magnetic_order": "none"}, "notes_on_the_results": {"notes": ["Within 1.5 eV of the Fermi level the density of states, per eV and atom and averaged over about 0.1 eV, is highest (1.91) at −0.35 eV. Within 1.5 eV of the Fermi level it is lowest (0.24) at +1.15 eV."]}, "run_times": {"this_property": ["Our DFT code, r²SCAN single point with density of states (7 atoms, 1,014 k-points, 6,875-point k-mesh for the density of states): 48 s on 16 vCPUs (AMD EPYC)."]}}